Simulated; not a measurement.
{"formula": "Sr2OBrCl", "space_group": "C2/m", "property": "effective masses", "method": {"name": "r²SCAN+rVV10 without spin–orbit coupling or phonons, as the bare bands' conductivity masses, averaged over each edge's carriers at 300 K", "program": "The DFT code and BoltzTraP2 26.3.1", "known_error": "We have no test on bands as narrow as its holes', whose masses depend strongly on the functional, and whose real carriers often hop as small polarons, while in our tests the electrons' masses of 12 semiconductors were 8% off HSE06's."}, "notes": ["A carrier's mass is the harmonic mean over directions.", "The distance to the next band is the least at one k-point, among the states within 0.1 eV of the edge.", "Values are capped at 50 mₑ. A heavier mass is only rough, and the interpolation's noise can make it far too light.", "Coordinates of k are in the reciprocal axes of the conventional cell.", "The remaining notes are on the crystal's structure and ground state.", "The gap in r²SCAN+rVV10 is typically 20 to 30% too narrow, by our tests."], "structure": {"cell": {"a": 15.252, "b": 4.113, "c": 10.916, "beta": 129.15}, "sites": [["Sr", "4i", 0.0183, 0, 0.3342], ["Sr", "4i", 0.318, 0, 0.9467], ["O", "4i", 0.1455, 0, 0.913], ["Br", "4i", 0.353, 0, 0.3614], ["Cl", "4i", 0.4125, 0, 0.7715]], "relaxed_in": "r²SCAN+rVV10", "starting_structure": "a calculated one from the Alexandria database"}, "values": {"electron_mass_mₑ": 0.69, "electron_masses_by_direction_mₑ": {"along b": 0.39, "at 15° from the normal to the bc plane": 1.1, "at 15° from c": 1.1}, "electron_density_of_states_mass_mₑ": 1.0, "effective_density_of_conduction_states_at_300_K_per_cm3": 2.6e+19, "conduction_bottom_at": "Γ", "distance_to_the_next_conduction_band_eV": 0.22, "hole_mass_mₑ": 9.8, "hole_masses_by_direction_mₑ": {"along b": 4.8, "at 7° from the normal to the ab plane": 12, "at 7° from a": "over 50"}, "hole_density_of_states_mass_mₑ": 14, "effective_density_of_valence_states_at_300_K_per_cm3": 1.3e+21, "valence_top_at": "near k = (1, 0.4, −0.5)", "distance_to_the_next_valence_band_eV": 0.01}, "ground_state": {"method": "r²SCAN+rVV10", "program": "dft", "energy_above_hull_meV_per_atom": 71, "magnetic_order": "none"}, "notes_on_the_results": {"notes": ["Holes, whose edge lies at a point near k = (1, 0.4, −0.5): 4.79 mₑ along b, 11.7 at 7° from the normal to the ab plane and 74 at 7° from a, with a harmonic mean of 9.76. Their density-of-states mass, with all bands and valleys, is 13.6 mₑ. At the edge's own wavevector, the next band lies 0.17 eV lower. Among the states within 0.1 eV of the edge, that vertical distance falls to about 0.01 eV."]}, "run_times": {"this_property": ["r²SCAN+rVV10 single point with band energies, 5 runs (10 atoms, 40 k-points): from 10 s (bands at 259 k-points) to 16 s (bands at 320 k-points) on 16 vCPUs (Intel Xeon), summing to 66 s.", "r²SCAN+rVV10 single point with band energies (10 atoms, 40 k-points, bands at 1 k-point): 13 s on 4 vCPUs (Intel Xeon).", "BoltzTraP2, band interpolation and Boltzmann transport (10 atoms, 8 bands, 584 irreducible k-points): 7 s on 4 vCPUs (AMD EPYC).", "Together these used 19 vCPU-minutes."]}}